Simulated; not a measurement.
{"title": "A matched pair for the selective deposition of Al₂O₃: AlEt₃, with SiMe₃(NMe₂) as the inhibitor, on W(110) and on Si₃N₄", "precursor": "AlEt₃ [triethylaluminium]", "inhibitor": "SiMe₃(NMe₂) [(dimethylamino)trimethylsilane]", "co-reactant": "H₂O [water]", "series": ["Selective deposition: each precursor, after SiMe₃(NMe₂) [(dimethylamino)trimethylsilane], on two surfaces. The first is bare W(110), and the second is amorphous Si₃N₄ with 4.3 NH₂ and 4.3 NH per nm²"], "method": "Plane-wave PAW DFT, on periodic slabs. Learned potentials quenched any glass and proposed the poses and paths, and r²SCAN+rVV10 refined the lowest, so it gives the structures, bond lengths and charges. The other functionals' energies are single points on those structures, with hybrids only where the slab has a gap. A lower pose or path may exist, and only a few sorts of first reaction were searched. On a layer those were up to three sorts at what is left of the surface, and one attack on the inhibitor.", "known_errors": "Such calculations failed our test of whether they predict a measured selectivity. A kinetic rule, which we fixed beforehand, turned their energies into a call of growth on one surface, on the other, or with no selectivity. It was right for 22 of 50 published cases (44%), where always saying “no selectivity” is right for 25. Of the 25 selective cases it got 6 and had 3 backwards, and it called 9 of the other 25 selective. Where all the functionals agreed it was right for 19 of 38. On 24 further cases it got 11, as does that same guess. This tests the slabs, the energies and that rule together, and says nothing of any one energy's accuracy. The simpler comparisons of rates that are given here weren't tested themselves, and neither they nor the methods' agreement should be read as a forecast of whether or where a film grows. Each surface is one small, ideal patch, which is taken to stay as it is. A rate is that of the most reactive site that was found, however scarce, so a face with few such sites can seem as reactive as one with many. Steps, grain boundaries, dirt, later reactions, the precursor's decomposition in the gas and the growth of nuclei are left out, so a ratio of first steps' rates isn't a film's selectivity. This method's transition states missed our check against measurements: r²SCAN+rVV10 put 18 of 19, mostly of small molecules on silicon and metals, lower against the gas than experiments do, and was off by 0.38 eV on average (76% of their mean size, or 3.7 decades in a rate at 250 °C), and rev-vdW-DF2 by 0.30 eV (59%). A second check judged r²SCAN+rVV10's mean errors by pass marks that we fixed beforehand. Its measurements are mostly of small molecules, and its desorptions mostly of weakly bound ones, near 200 K. The 55 free-energy barriers to desorption from metals were 22% off, mostly too high, which passes, but is no better than guessing one value for all (rev-vdW-DF2 was 30% off, mostly too low, and misses). Without Au and Ag r²SCAN+rVV10's error is 32%, which would miss. The 31 on bare oxides and graphite were 18% off, which passes (rev-vdW-DF2 was 29% off, and misses). The 20 prefactors of desorption were 1.5 decades off, mostly too high, which only just passes, but is no better than guessing one value for all. The 16 free-energy barriers to a first reaction on metals were 26% off, mostly too low, which misses (rev-vdW-DF2 was 26% off, mostly too low, and misses). The 14 free-energy barriers to a layer's decomposition on metals were 51% off, mostly too high, which misses, and is no better than guessing one value for all (rev-vdW-DF2 was 50% off, and misses). The worst was four times too high, in a perfect layer that left its fragments no free site, and 3 more layers gave no value. The 10 chances that a precursor reacts at a collision were 4.2 decades off, too high in 8, which misses, and is no better than guessing one value for all (rev-vdW-DF2 was 4.0 decades off, too high in 8, and misses). About half of those references are our estimates from the dose that saturates a face, whereas the calculation is for its best site. The 12 chances that H₂ or CH₄ reacts at a collision with a metal were 1.6 decades off, too high in 12, which passes (rev-vdW-DF2 was 1.0 decades off, too high in 10, and passes). The 43 full layers' densities were 27% off, which misses. On metals the outcome was right for 42 of 43 molecules that react on heating, and 18 of 27 that leave whole, which misses. Another 5 of its slowest cases hadn't ended. No rate was checked for a precursor of Mo, Ru or Hf, on a native oxide, or for any precursor on a layer. The Si₃N₄ slab isn't in its lowest form. The values here count from the slab as it was prepared, unless they say otherwise.", "definitions": "Energies are electronic ones, in eV, with no zero-point term. A binding energy, a top and a reaction energy count from the surface and the molecule apart, and are negative where they lie lower. A reaction's top is its highest saddle, or what stands in for one, and its products may lie higher still. Its barrier is that top above the whole molecule's bound state, as it's given. No barrier was searched between that state and the gas or a path's start, so the desorption barrier is taken as the binding's size. A reaction's values are those of the site where its path was followed, and its product may lie lower at another. A table of the fastest reaction's rates takes each method's own fastest at each temperature. But on a layer each reaction's way in from the gas was followed too, and gives the top where it's the harder step. A layer's loss counts from the intact layer, with any co-reactant apart. It's that of one of the better-held molecules, so a weaker one may go sooner, and the last ones later. A method that has no value for it is given r²SCAN+rVV10's in the fates. Those and the uptakes are a freshly dosed layer's, before any co-reactant. A star marks what is bound to the surface, and ·H a molecule or ligand that has taken up a hydrogen.", "rates": {"about": "Rates are by transition-state theory, from each named method's energies on r²SCAN+rVV10's structures, with a value for each temperature. The spread is the range of the methods' logarithms. rev-vdW-DF2 and optB88-vdW are close kin, so their agreement shows little. Gases are ideal, with their translation, rigid rotation, symmetry number and spin. Calculated vibrations are r²SCAN+rVV10's harmonic ones, of the whole molecule and of the surface's light atoms that it engages. A small imaginary one counts as real, and any under 50 cm⁻¹ is raised to that. Estimated vibrations come from a rule of ours, which turns a gas's rigid motions into soft vibrations and is fitted to calculated ones, so their prefactors are only typical ones. On 919 calculated states, most of them outside that fit, it misses the free energy's thermal part by 12% on average (about 13-fold in a rate at 280 °C), and by far more with bulky ligands, so it's shifted to match a like calculated state where there is one. For a bulky precursor that is bonded or reacting on an insulator's layer, that shift instead comes from fits of ours to how tightly its structure is held, made on about 4,000 calculated states. With each face left out in turn, they miss those states' thermal part by 5% on average (about threefold in a rate at 250 °C). They're less sure in the most crowded states, and at a top that is no saddle. On a conductor's layer the same fits are used, and are less sure, since they were made on insulators. They're corrected there by half of their mean miss on the clean face, for that precursor or else for others. Every site is taken to cover 0.2 nm², to match the calculated one, to ignore its neighbours and to trap each molecule that strikes it while it's empty. Desorption follows from that by detailed balance. “At once” marks a constant over kT/h, about 10¹³ s⁻¹, where this theory fails and no spread is given. A reaction's rate is how fast an unreacted site is converted for good, if that were its only reaction. A product can fall back until its by-product leaves, or until a further step uses it up, which is assumed to take a second. Only the time that a site spends unreacted is counted, so a rate can exceed that step's. A layer's group that leaves as a molecule counts as lost only once it's in the gas. An H atom that splits off an arriving molecule on a metal is assumed not to return. The rate includes the wait for a molecule, so it can't exceed the collisions, and methods that all reach that limit may still differ on the barrier. Tunnelling, other conformers and a weakly bound molecule's free gliding are left out, so the spread isn't the whole error. These are single steps on an ideal face, and not rates of growth.", "celsius": [150, 250, 350], "pressures_Pa": {"precursor": 10, "inhibitor": 100, "co-reactant": 100}}, "surfaces": {"W(110)": {"is": "bare W(110)", "work_function_eV": {"r²SCAN+rVV10": 4.99}}, "Si₃N₄": {"is": "amorphous Si₃N₄ with 4.3 NH₂ and 4.3 NH per nm²", "note": "This is one patch of 1.2 nm² of one glass, whose sites differ from each other and from other patches'. Its top has tetrahedra that share an edge, which may be unusually reactive.", "slab's_band_edges_from_the_vacuum_eV": {"r²SCAN+rVV10": {"highest_filled": -4.53, "lowest_empty": -0.76}, "HSE06-D3(BJ)": {"highest_filled": -5.15, "lowest_empty": -0.75}}}}, "precursor_on_the_clean_surfaces": {"W(110)": {"cell": "1.13 nm², 64 atoms before the gas, 3×3 k-points and 510 eV", "whole_molecule": {"held_by": "3 bonds between its Al and the face's W and 2 bonds between its C and the face's W", "shortest_distances_Å": {"its Al to the face's W": 2.63, "its C to the face's W": 2.44}, "its_most_stretched_bond": "Al–C, by 10%", "bader_charge_of_the_bound_molecule_e": 0.04, "binding_energy_eV": {"r²SCAN+rVV10": -2.74, "rev-vdW-DF2": -2.25, "optB88-vdW": -2.13, "spread": "0.61 eV (22%)"}, "vibrations": "calculated", "desorption": {"log10_prefactor_per_second_at_250_C": 20.1, "log10_rate_constant_per_second": {"r²SCAN+rVV10": [-12.6, -6.3, -2.1], "rev-vdW-DF2": [-6.8, -1.6, 1.8], "optB88-vdW": [-5.3, -0.4, 2.8], "spread": [7.3, 5.9, 4.9]}}}, "fastest_reaction_by_r²SCAN+rVV10_at_250_C": {"equation": "AlEt₃ → C₆H₁₄Al* + H*, by C–H scission", "doubts": ["Some of these results are doubtful; see the notes after them."], "sort": "scission of one of its C–H bonds", "lengths_at_its_top_Å": {"C–H, parting": 1.61}, "bader_charge_of_the_gas's_atoms_at_its_end_e": -0.88, "reaction_energy_eV": {"r²SCAN+rVV10": -3.72, "rev-vdW-DF2": -3.15, "optB88-vdW": -2.92, "spread": "0.80 eV (22%)"}, "vibrations": "calculated and estimated", "log10_prefactor_per_second_at_250_C": 12.7, "notes_on_the_results": {"doubts": ["Another proposed path, which might be lower, came to nothing in DFT.", "Its reaction energy is that of a lower form of the product, to which no way was calculated."]}}, "other_reactions": [{"equation": "AlEt₃ → AlEt₂* + Et*", "doubts": ["Some of these results are doubtful; see the notes after them."], "r²SCAN+rVV10": {"reaction_energy_eV": -3.36}, "notes_on_the_results": {"doubts": ["Another proposed path, which might be lower, came to nothing in DFT.", "Its saddle is very loose, or another motion's."]}}]}, "Si₃N₄": {"cell": "1.16 nm², 105 atoms before the gas, 1×1 k-points and 510 eV", "whole_molecule": {"held_by": "1 bond between its Al and the face's N", "shortest_distances_Å": {"its Al to the face's N": 2.02}, "bader_charge_of_the_bound_molecule_e": -0.02, "binding_energy_eV": {"r²SCAN+rVV10": -1.8, "rev-vdW-DF2": -1.62, "optB88-vdW": -1.88, "HSE06-D3(BJ)": -1.95, "ωB97M-V": -1.88, "spread": "0.33 eV (18%)"}, "vibrations": "calculated", "desorption": {"log10_prefactor_per_second_at_250_C": 19.6, "log10_rate_constant_per_second": {"r²SCAN+rVV10": [-0.7, 3.2, 5.8], "rev-vdW-DF2": [1.5, 5.0, 7.3], "optB88-vdW": [-1.5, 2.5, 5.2], "HSE06-D3(BJ)": [-2.4, 1.8, 4.6], "ωB97M-V": [-1.5, 2.5, 5.2], "spread": [3.9, 3.2, 2.7]}}}, "fastest_reaction_by_r²SCAN+rVV10_at_250_C": {"equation": "N–H* + AlEt₃ → N–AlEt₂* + C₂H₆", "sort": "exchange of its Et with the face's N–H", "lengths_at_its_top_Å": {"N–H, parting": 1.27, "Al–C, parting": 2.19, "H–C, forming": 1.46, "Al–N, forming": 1.86}, "reaction_energy_with_the_by_product_in_the_gas_eV": {"r²SCAN+rVV10": -1.66, "rev-vdW-DF2": -1.54, "optB88-vdW": -1.71, "HSE06-D3(BJ)": -1.78, "ωB97M-V": -1.72, "spread": "0.24 eV (14%)"}, "the_same_with_the_product_settled_to_a_lower_form_which_the_rates_do_not_use_eV": {"r²SCAN+rVV10": -2.4, "rev-vdW-DF2": -2.26, "optB88-vdW": -2.43, "HSE06-D3(BJ)": -2.49, "ωB97M-V": -2.41, "spread": "0.23 eV (10%)"}, "desorption_barrier_of_the_by_product_eV": {"r²SCAN+rVV10": 0.25, "rev-vdW-DF2": 0.2, "optB88-vdW": 0.29, "HSE06-D3(BJ)": 0.26, "ωB97M-V": 0.27, "spread": "0.09 eV (36%)"}, "vibrations": "calculated", "log10_prefactor_per_second_at_250_C": 12.3}}}, "inhibitor_on_the_clean_surfaces": {"W(110)": {"cell": "1.13 nm², 64 atoms before the gas, 3×3 k-points and 510 eV", "whole_molecule": {"held_by": "1 bond between its N and the face's W", "shortest_distances_Å": {"its N to the face's W": 2.41}, "its_most_stretched_bond": "Si–N, by 6%", "bader_charge_of_the_bound_molecule_e": -0.08, "binding_energy_eV": {"r²SCAN+rVV10": -1.38, "rev-vdW-DF2": -1.11, "optB88-vdW": -1.14, "spread": "0.27 eV (20%)"}, "vibrations": "calculated", "desorption": {"log10_prefactor_per_second_at_250_C": 19.1, "log10_rate_constant_per_second": {"r²SCAN+rVV10": [3.1, 6.2, 8.3], "rev-vdW-DF2": [6.4, 8.8, 10.5], "optB88-vdW": [6.1, 8.6, 10.2], "spread": [3.3, 2.6, 2.2]}}}, "fastest_reaction_by_r²SCAN+rVV10_at_250_C": {"equation": "SiMe₃(NMe₂) → C₅H₁₄NSi* + H*, by C–H scission", "doubts": ["Some of these results are doubtful; see the notes after them."], "sort": "scission of one of its C–H bonds", "lengths_at_its_top_Å": {"C–H, parting": 1.39}, "bader_charge_of_the_gas's_atoms_at_its_end_e": -1.13, "reaction_energy_eV": {"r²SCAN+rVV10": -2.61, "rev-vdW-DF2": -2.16, "optB88-vdW": -2.03, "spread": "0.58 eV (22%)"}, "vibrations": "calculated", "log10_prefactor_per_second_at_250_C": 12.1, "notes_on_the_results": {"doubts": ["Its reaction energy is that of a lower form of the product, to which no way was calculated."]}}, "other_reactions": [{"equation": "SiMe₃(NMe₂) → SiMe₃* + NMe₂*", "doubts": ["Some of these results are doubtful; see the notes after them."], "r²SCAN+rVV10": {"reaction_energy_eV": -2.57}, "notes_on_the_results": {"doubts": ["No path was found.", "On its path the molecule comes near its periodic image, so the values include that contact."]}}]}, "Si₃N₄": {"cell": "1.16 nm², 105 atoms before the gas, 1×1 k-points and 510 eV", "whole_molecule": {"held_by": "1 hydrogen bond between its N and the face's H", "shortest_distances_Å": {"its N to the face's H": 2.12}, "bader_charge_of_the_bound_molecule_e": 0.01, "binding_energy_eV": {"r²SCAN+rVV10": -0.71, "rev-vdW-DF2": -0.63, "optB88-vdW": -0.85, "HSE06-D3(BJ)": -0.76, "ωB97M-V": -0.79, "spread": "0.22 eV (31%)"}, "vibrations": "calculated", "desorption": {"log10_prefactor_per_second_at_250_C": 17.7, "log10_rate_constant_per_second": {"r²SCAN+rVV10": [10.6, 12.0, 12.9], "rev-vdW-DF2": [11.5, 12.8, "at once"], "optB88-vdW": [9.0, 10.7, 11.8], "HSE06-D3(BJ)": [10.0, 11.5, 12.5], "ωB97M-V": [9.7, 11.3, 12.3], "spread": [2.5, 2.1, null]}}}, "fastest_reaction_by_r²SCAN+rVV10_at_250_C": {"equation": "N–H* + SiMe₃(NMe₂) → N–SiMe₃* + HNMe₂", "sort": "exchange of its NMe₂ with the face's N–H", "lengths_at_its_top_Å": {"N–H, parting": 1.58, "H–N, forming": 1.1, "Si–N, forming": 2.41}, "reaction_energy_with_the_by_product_in_the_gas_eV": {"r²SCAN+rVV10": -0.42, "rev-vdW-DF2": -0.34, "optB88-vdW": -0.43, "HSE06-D3(BJ)": -0.54, "ωB97M-V": -0.44, "spread": "0.20 eV (48%)"}, "desorption_barrier_of_the_by_product_eV": {"r²SCAN+rVV10": 0.5, "rev-vdW-DF2": 0.45, "optB88-vdW": 0.59, "HSE06-D3(BJ)": 0.53, "ωB97M-V": 0.55, "spread": "0.14 eV (28%)"}, "vibrations": "calculated", "log10_prefactor_per_second_at_250_C": 11.4}}}, "inhibitor_layers": {"W(110)": {"form": "a layer of SiC₅H₁₄N from SiMe₃(NMe₂), held by C–W and N–W bonds (SiMe₃(NMe₂) → SiC₅H₁₄N* + ½ H₂)", "molecules_in_the_cell": 3, "molecules_per_nm2": 2.0, "height_Å": 5.4, "bonds_to_the_face": {"Si–W": {"for_each_molecule": 0.3, "mean_Å": 3.18}, "C–W": {"for_each_molecule": 2.3, "mean_Å": 2.36}, "N–W": {"for_each_molecule": 1.0, "mean_Å": 2.4}}, "share_of_the_face_hidden_from_above": 0.84, "widest_opening_from_above_Å": 1.4, "widest_opening_with_one_missing_Å": 7.0, "energy_of_adding_the_first_eV": {"r²SCAN+rVV10": -1.63, "rev-vdW-DF2": -1.39, "optB88-vdW": -1.34, "spread": "0.29 eV (18%)"}, "loss_by_heat": {"equation": "C₅H₁₄NSi* → CH₂* + C₄H₁₂NSi*", "doubts": ["Only the scission of one of each molecule's Si–C bonds was searched. Its other bonds may part far sooner.", "Some of these results are doubtful; see the notes after them."], "reaction_energy_eV": {"r²SCAN+rVV10": -0.3, "rev-vdW-DF2": -0.24, "optB88-vdW": -0.12, "spread": "0.18 eV (60%)"}, "vibrations": "calculated and estimated", "log10_rate_of_crossing_its_top_per_molecule_per_second": {"r²SCAN+rVV10": [10.7, 11.0, 11.3], "rev-vdW-DF2": [10.5, 10.9, 11.1], "optB88-vdW": [9.7, 10.2, 10.6], "spread": [1.0, 0.8, 0.7]}, "notes_on_the_results": {"doubts": ["By r²SCAN+rVV10 at 250 °C its product mostly falls back, so its rate of crossing is an upper limit on its decomposing by this path.", "In C₅H₁₄NSi* → CH₂* + C₄H₁₂NSi* nothing was followed to the gas. Its products lie where the path ended, which may be far above their lowest places. So the molecule may decompose nearly as fast as it crosses that top."]}}, "loss_by_H₂O": {"equation": "C₅H₁₄NSi* + H₂O → SiMe₃(NMe₂) + OH*", "doubts": ["Some of these results are doubtful; see the notes after them."], "reaction_energy_with_the_by_product_in_the_gas_eV": {"r²SCAN+rVV10": 0.43, "rev-vdW-DF2": 0.32, "optB88-vdW": 0.3, "spread": "0.13 eV (30%)"}, "the_same_with_the_product_settled_to_a_lower_form_which_the_rates_do_not_use_eV": {"r²SCAN+rVV10": 0.1, "rev-vdW-DF2": 0.02, "optB88-vdW": 0.02, "spread": "0.08 eV (80%)"}, "vibrations": "calculated", "log10_rate_per_molecule_per_second": {"r²SCAN+rVV10": [-1.4, -0.8, -0.4], "rev-vdW-DF2": [-1.6, -1.0, -0.5], "optB88-vdW": [-0.6, -0.1, 0.2], "spread": [1.0, 0.9, 0.7]}, "notes_on_the_results": {"doubts": ["The layer is crowded, in that its weakest molecule gains 0.3 eV less than a lone one in r²SCAN+rVV10. Any one molecule's loss can relieve that, so a fast loss may only thin the layer."]}}}, "Si₃N₄": {"no_layer": "No layer was built, since by r²SCAN+rVV10 the whole molecule leaves within a second even at 100 °C, and no reaction that was found would leave a lasting product within an hour at 1 kPa and up to 400 °C."}}, "precursor_on_a_full_layer": {"W(110)": {"note": "These take the layer as given, though r²SCAN+rVV10 doesn't show it to stay at 150 or 250 or 350 °C.", "cell": "1.48 nm², with 147 atoms in the slab and its layer, 2×2 k-points and a cutoff of 510 eV", "whole_molecule": {"held_by": "no bond or hydrogen bond, going by distances", "shortest_distances_Å": {"its Al to an inhibitor's C": 2.64}, "height_of_its_Al_above_the_undisturbed_layer's_highest_heavy_atom_Å": 2.1, "bader_charge_of_the_bound_molecule_e": -0.02, "binding_energy_eV": {"r²SCAN+rVV10": -0.67, "rev-vdW-DF2": -0.58, "optB88-vdW": -0.76, "spread": "0.18 eV (27%)"}, "vibrations": "estimated", "desorption": {"log10_prefactor_per_second_at_250_C": 17.5, "log10_rate_constant_per_second": {"r²SCAN+rVV10": [10.8, 12.1, 13.0], "rev-vdW-DF2": [12.0, "at once", "at once"], "optB88-vdW": [9.7, 11.2, 12.2], "spread": [2.3, null, null]}}}, "other_reactions": [{"equation": "[C₅H₁₄NSi]* + AlEt₃ → Et* + [C₅H₁₄NSi]AlEt₂*, where the inhibitor's group is in square brackets", "r²SCAN+rVV10": {"reaction_energy_eV": 0.16}, "notes_on_the_results": {"doubts": ["At 250 °C its product mostly falls back."]}}]}}, "precursor_on_a_layer_with_one_molecule_missing": {"W(110)": {"note": "These take the layer as given, though r²SCAN+rVV10 doesn't show it to stay at 150 or 250 or 350 °C.", "cell": "1.48 nm², with 126 atoms in the slab and its layer, 2×2 k-points and a cutoff of 510 eV", "not_searched": ["No further reaction was searched, since in the learned potential the precursor reacts freely with the face itself."], "whole_molecule": {"held_by": "bonding of its Al to the face's W and bonding of its C to the face's W", "shortest_distances_Å": {"its Al to the face's W": 2.7}, "height_of_its_Al_above_the_undisturbed_layer's_highest_heavy_atom_Å": -2.6, "bader_charge_of_the_bound_molecule_e": -0.16, "binding_energy_eV": {"r²SCAN+rVV10": -2.61, "rev-vdW-DF2": -2.25, "optB88-vdW": -2.29, "spread": "0.36 eV (14%)"}, "vibrations": "estimated", "desorption": {"log10_prefactor_per_second_at_250_C": 20.0, "log10_rate_constant_per_second": {"r²SCAN+rVV10": [-10.4, -4.6, -0.6], "rev-vdW-DF2": [-6.1, -1.1, 2.3], "optB88-vdW": [-6.6, -1.5, 1.9], "spread": [4.3, 3.5, 2.9]}}}, "fastest_reaction_by_r²SCAN+rVV10_at_250_C": {"equation": "AlEt₃ → AlEt₂* + Et*", "doubts": ["Some of these results are doubtful; see the notes after them."], "sort": "scission of its Al–Et bond", "lengths_at_its_top_Å": {"Al–C, parting": 2.66}, "reaction_energy_eV": {"r²SCAN+rVV10": -2.55, "rev-vdW-DF2": -2.18, "optB88-vdW": -2.2, "spread": "0.37 eV (15%)"}, "vibrations": "estimated", "log10_prefactor_per_second_at_250_C": 12.4, "notes_on_the_results": {"doubts": ["By r²SCAN+rVV10 at 250 °C its product mostly falls back, so its rate rests on the assumed further step, and would be higher if that is quicker, as when its parts move apart on the metal or one of them desorbs."]}}}}, "comparison": {"about": "These are calculated steps on ideal slabs, and no forecast of whether or where a film grows, even where the methods agree. A rule that we built on such steps called 22 of 50 published cases of selective deposition rightly (44%), where always saying “no selectivity” gets 25. What follows comes from the same states as the rates above. The precursor's uptake is how often an empty site gains it for at least a second. Where the bound molecule stays that long, every collision is assumed to count, less any that a calculated saddle before that state turns back. Otherwise it's the collisions times the chance of its likeliest reaction that leaves its central atom there. It has a range where a product can fall back or carry that atom off, or where the whole molecule, if it ignored its neighbours, would fill most sites but leaves within a second, as the further step that uses that state up takes a second or no time. Where r²SCAN+rVV10 has a by-product leave within that second, its calculated exit is the further step, and gives no range. By our own criterion the inhibitor stays where a lone molecule takes the layer's form within 100 s at 100 Pa, and then can't return to the gas within a second. A form that loses an H to a metal, or an acidic one to a bare metallic nitride's N or a metal's adsorbed O (whose hop to the metal is assumed), stays instead unless it's over 0.2 eV uphill in free energy, with that H adsorbed or gone as H₂ at 0.1 Pa, and always where we lack the H's energy. The layer is then taken to be complete, unless heat removes one of its molecules, or takes one over the top of a scission on a metal (other than a β hydrogen's), within a second, which may only thin it, and the precursor then has no rate. Nor has it where a form that wouldn't last crosses such a top, or loses one of two fragments other than H, sooner than it returns to the gas. Otherwise, where no form stays the surface is taken to be clean, though a few molecules may still break there, and where only another form does, whose layer wasn't calculated, the precursor has no rate. A layer is full by our own cut-off on what a further molecule gains, and a missing molecule's site is as it was before the inhibitor came. Further bonds, cross-links and reactions of a molecule's leftover ligands are left out, and only a few sorts of loss were searched. A form that has given off a by-product is assumed not to return, though on a hydroxylated oxide it might, by taking a neighbouring OH's proton.", "the_inhibitor's_fate": {"W(110)": {"note": "These leave out a possible way of decomposing, which wasn't searched.", "r²SCAN+rVV10": ["thins or decomposes", "thins or decomposes", "thins or decomposes"], "rev-vdW-DF2": ["thins or decomposes", "thins or decomposes", "thins or decomposes"], "optB88-vdW": ["thins or decomposes", "thins or decomposes", "thins or decomposes"]}, "Si₃N₄": {"r²SCAN+rVV10": ["reacts too slowly to stay", "reacts too slowly to stay", "reacts too slowly to stay"], "rev-vdW-DF2": ["reacts too slowly to stay", "reacts too slowly to stay", "reacts too slowly to stay"], "optB88-vdW": ["reacts too slowly to stay", "reacts too slowly to stay", "reacts too slowly to stay"], "HSE06-D3(BJ)": ["reacts too slowly to stay", "reacts too slowly to stay", "reacts too slowly to stay"], "ωB97M-V": ["reacts too slowly to stay", "reacts too slowly to stay", "reacts too slowly to stay"]}}, "log10_of_the_precursor's_uptake_on_W(110)_over_that_on_Si₃N₄": {"without the inhibitor": {"r²SCAN+rVV10": [0.0, 0.1, 0.6], "rev-vdW-DF2": [0.1, 0.9, 1.8], "optB88-vdW": [0.0, 0.1, 0.6], "spread": [0.1, 0.8, 1.2]}}, "at_250_C": {"the inhibitor": "By r²SCAN+rVV10, on W(110) the inhibitor thins or decomposes, and on Si₃N₄ it reacts too slowly to stay. On W(110) heat breaks up a better-held molecule of the layer in very roughly 10^-11 s (C₅H₁₄NSi* → CH₂* + C₄H₁₂NSi*, -0.3 eV), though its fragments may rejoin. What that leaves can differ from the calculated gap. On W(110) H₂O removes a better-held molecule of the layer in about 10^1 s (C₅H₁₄NSi* + H₂O → SiMe₃(NMe₂) + OH*, +0.4 eV), which may only thin it, as it's crowded. What that leaves can differ from the calculated gap.", "without the inhibitor": "By r²SCAN+rVV10, on W(110) the precursor binds by 2.7 eV and stays, and is assumed to be taken up at every collision, which is an upper limit, as any barrier on its way in is left out. On Si₃N₄ the precursor is taken up by reacting (N–H* + AlEt₃ → N–AlEt₂* + C₂H₆), at about 10^4 s⁻¹. Its calculated uptake is within tenfold on the two by all 3 methods. It's over 1 s⁻¹ on both by all 3 methods."}}, "run_times": {"about": "Measured hours of all the calculations that this pair draws on, most of which other records share. A card is a GPU.", "programs": ["dft", "dft", "PET-MAD-S 1.6.0", "simple-dftd3 1.7"], "r²SCAN+rVV10": {"core_hours": 1678.88}, "rev-vdW-DF2": {"core_hours": 130.86}, "optB88-vdW": {"core_hours": 141.97}, "HSE06-D3(BJ)": {"core_hours": 4.62, "card_hours": 0.02}, "ωB97M-V": {"core_hours": 17.56, "card_hours": 0.05}, "searches, and other runs": {"core_hours": 344.0, "card_hours": 0.18}}}